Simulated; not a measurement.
{"formula": "C5H8AgBrN2", "space_group": "C2/c", "property": "band gap", "method": {"name": "HSE06, without phonons or spin–orbit coupling, but for the values that name the coupling", "program": "dft"}, "notes": ["Coordinates of k are in the reciprocal axes of the conventional cell."], "values": {"band_gap_eV": 4.03, "gap_type": "indirect", "valence_top_at": "zone-boundary point k = (1, 0, 0)", "conduction_bottom_at": "Γ", "least_direct_gap_eV": 4.07, "least_direct_gap_at": "Γ", "band_gap_with_spin_orbit_eV": 3.99}, "structure": {"cell": {"a": 14.94, "b": 13.877, "c": 7.617, "beta": 109.16}, "sites": [["Ag", "8f", 0.0502, 0.0763, 0.1184], ["C", "8f", 0.0883, 0.4118, 0.5886], ["C", "8f", 0.1122, 0.233, 0.8749], ["C", "8f", 0.1433, 0.2938, 0.1491], ["C", "8f", 0.175, 0.3596, 0.7143], ["C", "8f", 0.1776, 0.357, 0.0488], ["N", "8f", 0.1026, 0.2165, 0.0388], ["N", "8f", 0.157, 0.3173, 0.8749], ["H", "8f", 0.028, 0.3628, 0.539], ["H", "8f", 0.0685, 0.4718, 0.6609], ["H", "8f", 0.0907, 0.1856, 0.7558], ["H", "8f", 0.1033, 0.4409, 0.468], ["H", "8f", 0.1464, 0.2979, 0.2923], ["H", "8f", 0.196, 0.301, 0.6405], ["H", "8f", 0.2167, 0.4234, 0.0853], ["H", "8f", 0.2356, 0.4078, 0.7667], ["Br", "8f", 0.1442, 0.0681, 0.4984]], "relaxed_in": "r²SCAN+rVV10", "starting_structure": "a measured one from the Crystallography Open Database"}, "ground_state": {"method": "r²SCAN+rVV10", "program": "dft", "energy_above_hull_meV_per_atom": 186, "band_gap_eV": 3.11, "magnetic_order": "none"}, "notes_on_the_results": {"notes": ["The gap with spin–orbit coupling is HSE06's, less the 0.04 eV that the coupling takes from the gap in r²SCAN on this structure."], "on_the_method": {"known_error": "In our tests on ten ionic halides to which it gave 4 to 6 eV, HSE06 was 1.1 to 2.6 eV narrower than the measured band gap."}}, "run_times": {"this_property": ["HSE06 single point with band energies (68 atoms, 12 k-points, bands at 3 k-points): 32 s on 32 vCPUs (AMD EPYC).", "r²SCAN single point, 2 runs (68 atoms): 6 s (12 k-points) and 19 s (60 k-points) on 16 vCPUs (AMD EPYC).", "r²SCAN single point with band energies, 2 runs (68 atoms, 12 k-points): 11 s (bands at 24 k-points) and 24 s (bands at 60 k-points) on 16 vCPUs (AMD EPYC).", "r²SCAN+SOC single point with band energies (68 atoms, 12 k-points, with a search for the band edges over many further k-points): 36 s on 16 vCPUs (AMD EPYC).", "Together these used 43 vCPU-minutes.", "Of these, the runs added for a study of the band edges with spin–orbit coupling (methods run: r²SCAN, r²SCAN+SOC) used 26 vCPU-minutes.", "A calculation may also rest on runs that weren't added for it."]}}